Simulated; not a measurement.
{"material": "amorphous TiO₂", "defect": "interstitial Ca", "method": "These results are calculated by density functional theory, in the hybrid HSE06 unless a key names another functional. The film is modelled by 6 periodic cells, with no surface, which were chosen from 8 for a low energy and a wide gap. First the learned potential PET-MAD-S 1.6 quenched them from the melt at about 50 K/ps, with springs to keep hot anions from pairing. r²SCAN then aged each by keeping whichever of over 100 local disturbances lowered it, and r²SCAN+rVV10 relaxed it to zero stress. Plain r²SCAN then relaxed its atoms once more. Each site is a random hollow of a cell. The film only relaxes about the defect, and isn't melted or annealed with it, so an impurity that was there during growth may be bonded otherwise. The search can move the defect by a bond or more, and to another place at each charge. Our plane-wave PAW DFT code relaxed each charge at fixed volume and spin, first in r²SCAN (500 eV) from distorted starts and from the neighbouring charges' structures, and then in HSE06 (450 eV) from the best of those, at Γ. Spin–orbit coupling and zero-point motion are left out. Charged cells have Kumagai and Oba's correction, and vertical levels that of Gake et al., both in our own code, with the film's dielectric constants from perturbation theory in r²SCAN, at Γ in one to three of its cells.", "known_error": "In our tests, mostly on vacancies, H and main-group guests in oxides and nitrides, a site's thermodynamic level in HSE06 moved by 0.05 eV in VASP at the same structures (root mean square), by 0.2 in a cell four times as large, and by 0.2 with 60% more starts, which moved a mean of six sites by 0.1. Most hardly moved, and a few by 1 eV or more. Those starts moved HSE06's vertical levels by 0.4 eV, and formation energies in both HSE06 and r²SCAN by 0.2, apart from two sites in Si₃N₄. Where we compared them, HSE06's gaps of such cells lay from about 1.5 eV under measured ones (SiO₂ and AlN) to about 1 over (Nb₂O₅), so whether a level near an edge is in a real film's gap isn't settled.", "check_against_measurements": "In HSE06, eleven vertical levels in amorphous oxides were 0.9 eV from measured absorption, photoemission and detrapping energies (root mean square), which misses our bar of 0.6, though an absorption also has the attraction that these leave out. The error in a change was 1.2 eV, against 2.1 for predicting none. HSE06's thermodynamic levels in two silicate glasses failed against redox potentials in melts: under 80% of pairs were in order, and changes were worse than predicting none. A melt compensates each charge and these cells don't, and the errors follow the defect's charge, by about 1 eV for each unit.", "definitions": "A level is the Fermi level at which two relaxed charges are equal in energy, whatever barrier lies between them. A vertical level keeps the atoms of its first charge, and has no attraction between electron and hole. Each method's edges are its own highest filled and lowest empty levels of the same cell with nothing added. They can be tail states, and they and the film's own traps can lie on the miscoordinated atoms that a fast quench leaves. U is the level at which a charge gains an electron less that at which it loses one. It is given only at sites where every carrier is on or beside the defect, and the spin on the Ca changes in both steps with no bond between anions made or broken, so its mean needn't be the difference of the mean levels. A carrier counts as spread if under about half of it lies in a sphere of 15 atoms' volume. So small a cell can't hold a shallow, hydrogen-like state. A state with no unpaired electron is spin-restricted. Each method has its own state of each charge, which is the lowest that it found, except that one with a spread carrier has to be 0.7 eV lower to count, and one with a carrier trapped elsewhere 0.5 eV. Charges that weren't tried can be lower, as the film itself can trap further carriers. A bond is any contact within 0.45 Å of the covalent radii's sum that no third atom bridges at over 80°. Formation energies have the Fermi level at the method's own valence edge, and exchange atoms with fcc Ca. They leave out what the glass itself gained, where undoing the defect shows a gain. If the Ca held all the change, its formal valence would be the charge. An atom's spin or share is that in its Voronoi cell.", "charges_tried": ["+2", "+1", "0"], "site": "1 of 6", "place_angstrom": [2.21, 0.28, 0.7], "the_host_cells_atoms_by_number_of_bonds_in_r2scan": {"O": {"2": 14, "3": 55, "4": 3}, "Ti": {"4": 1, "5": 11, "6": 22, "7": 2}}, "structure_before_relaxing_made_from_the_r2scan_host": {"lattice_angstrom": [[10.664, 0.099, 0.021], [0.099, 10.546, 0.112], [0.021, 0.118, 11.075]], "positions_angstrom": {"O1": [8.8, 3.4, 10.56], "O2": [9.72, 7.33, 10.16], "O3": [4.75, 6.49, 8.78], "O4": [3.1, 1.81, 10.62], "O5": [5.94, 9.86, 2.09], "O6": [5.13, 2.06, 8.07], "O7": [6.82, 10.5, 8.27], "O8": [3.29, 4.92, 2.75], "O9": [7.16, 10.32, 5.16], "O10": [10.29, 5.09, 1.02], "O11": [1.79, 2.48, 8.04], "O12": [2.86, 7.14, 7.31], "O13": [4.77, 0.85, 5.67], "O14": [10.26, 10.37, 5.11], "O15": [7.7, 7.9, 4.35], "O16": [4.46, 7.49, 2.28], "O17": [3.17, 9.18, 0.49], "O18": [6.52, 1.99, 11.0], "O19": [8.03, 10.03, 11.21], "O20": [10.56, 7.24, 7.83], "O21": [1.97, 7.42, 9.89], "O22": [2.68, 9.36, 2.98], "O23": [3.44, 0.05, 8.22], "O24": [3.84, 6.53, 4.94], "O25": [1.55, 10.35, 9.68], "O26": [4.18, 1.03, 3.21], "O27": [5.15, 9.0, 4.48], "O28": [8.65, 10.0, 3.05], "O29": [1.54, 6.83, 1.8], "O30": [9.84, 3.79, 7.91], "O31": [1.67, 1.27, 3.7], "O32": [7.6, 3.96, 4.65], "O33": [9.68, 2.14, 3.57], "O34": [9.09, 7.87, 1.73], "O35": [2.23, 4.7, 11.14], "O36": [9.08, 6.11, 3.54], "O37": [8.79, 5.57, 6.03], "O38": [9.51, 9.46, 8.94], "O39": [1.17, 9.17, 7.6], "O40": [0.3, 9.16, 2.86], "O41": [4.83, 3.27, 4.34], "O42": [8.1, 3.45, 1.87], "O43": [4.47, 4.78, 6.66], "O44": [0.3, 9.07, 0.34], "O45": [8.47, 1.62, 6.17], "O46": [6.2, 7.94, 11.08], "O47": [2.41, 3.32, 5.16], "O48": [3.74, 4.14, 9.2], "O49": [6.92, 1.63, 3.42], "O50": [5.19, 10.28, 10.47], "O51": [0.47, 2.68, 10.43], "O52": [5.61, 3.86, 1.54], "O53": [7.49, 5.64, 0.33], "O54": [6.21, 4.44, 9.73], "O55": [10.56, 7.53, 4.98], "O56": [2.18, 8.62, 5.2], "O57": [6.32, 6.72, 5.97], "O58": [9.71, 1.13, 1.04], "O59": [5.24, 8.75, 7.02], "O60": [1.5, 4.92, 8.7], "O61": [6.12, 5.5, 3.34], "O62": [4.41, 6.05, 11.19], "O63": [0.78, 4.79, 3.56], "O64": [0.85, 3.05, 1.94], "O65": [8.29, 8.88, 6.92], "O66": [8.31, 1.38, 9.09], "O67": [10.45, 3.67, 5.52], "O68": [1.2, 5.61, 6.14], "O69": [10.38, 1.09, 7.86], "O70": [7.39, 6.85, 8.74], "O71": [2.15, 0.57, 5.9], "O72": [7.06, 3.81, 7.34], "Ti73": [9.82, 2.92, 1.1], "Ti74": [3.1, 5.91, 9.79], "Ti75": [6.64, 3.42, 3.13], "Ti76": [5.33, 3.8, 8.12], "Ti77": [3.32, 10.65, 10.24], "Ti78": [4.73, 5.55, 1.94], "Ti79": [8.93, 7.76, 8.34], "Ti80": [7.44, 5.97, 4.61], "Ti81": [0.98, 4.05, 7.27], "Ti82": [3.41, 1.68, 4.71], "Ti83": [3.72, 8.1, 3.95], "Ti84": [9.38, 8.11, 3.58], "Ti85": [5.81, 10.7, 3.7], "Ti86": [1.64, 8.59, 1.57], "Ti87": [0.62, 2.85, 3.87], "Ti88": [0.65, 8.61, 9.5], "Ti89": [4.6, 6.89, 6.95], "Ti90": [1.29, 10.05, 4.34], "Ti91": [9.83, 2.5, 9.2], "Ti92": [6.24, 6.41, 10.04], "Ti93": [1.54, 0.41, 7.6], "Ti94": [1.39, 4.95, 1.73], "Ti95": [1.28, 7.54, 6.52], "Ti96": [9.12, 6.42, 0.58], "Ti97": [3.77, 4.58, 4.9], "Ti98": [5.05, 0.29, 7.38], "Ti99": [10.35, 5.62, 4.93], "Ti100": [9.4, 9.91, 1.3], "Ti101": [5.06, 8.83, 0.93], "Ti102": [8.68, 0.77, 4.37], "Ti103": [2.23, 3.2, 9.84], "Ti104": [8.46, 3.6, 6.33], "Ti105": [6.75, 8.65, 5.86], "Ti106": [7.0, 3.58, 0.18], "Ti107": [6.84, 0.49, 10.09], "Ti108": [8.76, 10.77, 7.73], "Ca109": [2.21, 0.28, 0.7]}}, "gap_in_hse06_ev": 4.27, "gap_in_r2scan_ev": 3.01, "levels": [{"charges": "+2/+1", "above_valence_edge_in_hse06_ev": 3.56, "below_conduction_edge_in_hse06_ev": 0.71, "above_valence_edge_in_r2scan_ev": 2.86, "notes_on_hse06": ["Here a carrier lies mainly on the film's atoms beyond the defect's first neighbours at charge +1, in a trap that the film has anyway or that the defect made."]}, {"charges": "+1/0", "above_valence_edge_in_hse06_ev": 3.6, "below_conduction_edge_in_hse06_ev": 0.67, "above_valence_edge_in_r2scan_ev": 2.98, "notes_on_hse06": ["Here a carrier lies mainly on the film's atoms beyond the defect's first neighbours at charge +1 and 0, in a trap that the film has anyway or that the defect made."]}], "states_in_hse06": [{"charge": "+2", "unpaired_electrons": 0, "lowest_of_the_charges_tried_at_fermi_levels": "below 3.56 eV", "formation_energy_in_r2scan_ev": -10.0, "correction_included_in_hse06_ev": 0.67, "bonds_of_the_added_Ca": "O at 2.25, O at 2.28, O at 2.29, O at 2.29 Å", "unpaired_electrons_tried_in_either_method": [0], "starts": {"HSE06": 2, "r²SCAN": 9}, "largest_force_ev_per_angstrom": 0.02, "relaxed_positions_of_atoms_that_moved_over_0.15_angstrom": {"O3": [4.69, 6.69, 9.04], "O5": [5.8, 10.04, 2.16], "O8": [3.2, 4.58, 2.35], "O11": [1.71, 2.32, 8.03], "O12": [3.12, 7.17, 6.88], "O24": [3.76, 6.23, 4.25], "O26": [4.13, 1.28, 3.28], "O30": [9.8, 3.61, 7.81], "O39": [1.28, 9.0, 7.62], "O41": [4.4, 3.44, 4.63], "O42": [8.22, 3.46, 1.79], "O43": [4.51, 4.95, 6.86], "O47": [2.19, 3.24, 5.55], "O59": [5.36, 8.87, 7.11], "O60": [1.42, 4.69, 8.51], "O62": [4.48, 6.01, 11.44], "O68": [1.33, 5.55, 6.05], "O69": [10.37, 0.95, 7.79], "Ti73": [9.94, 2.87, 0.95], "Ti74": [3.23, 5.88, 10.15], "Ti75": [6.91, 3.48, 3.02], "Ti78": [4.65, 5.65, 2.3], "Ti81": [0.95, 3.81, 7.05], "Ti82": [3.34, 1.79, 4.87], "Ti85": [5.73, 10.82, 3.79], "Ti89": [4.8, 7.06, 7.25], "Ti92": [6.29, 6.51, 10.16], "Ti97": [3.47, 4.74, 5.35], "Ti103": [2.14, 3.3, 9.6], "Ca109": [3.78, 2.56, 1.43]}}, {"charge": "+1", "unpaired_electrons": 1, "carriers": "some trapped elsewhere in the film", "lowest_of_the_charges_tried_at_fermi_levels": "above 3.56 eV and below 3.60 eV", "formation_energy_in_r2scan_ev": -7.14, "correction_included_in_hse06_ev": 0.34, "bonds_of_the_added_Ca": "O at 2.25, O at 2.28, O at 2.33, O at 2.33, O at 2.72, O at 2.81 Å", "atoms_with_most_spin": [{"atom": "Ti74", "spin": 0.82, "from_the_added_atom_angstrom": 4.1, "bonds": "O at 1.94, O at 2.01, O at 2.04, O at 2.05, O at 2.07, O at 2.34 Å"}], "other_minima": [{"uncorrected_energy_over_this_in_hse06_ev": 0.29, "unpaired_electrons": 1}, {"uncorrected_energy_over_this_in_hse06_ev": 0.57, "unpaired_electrons": 1}, {"uncorrected_energy_over_this_in_hse06_ev": 0.87, "unpaired_electrons": 1}], "unpaired_electrons_tried_in_either_method": [1], "starts": {"HSE06": 6, "r²SCAN": 18}, "largest_force_ev_per_angstrom": 0.031, "relaxed_positions_of_atoms_that_moved_over_0.15_angstrom": {"O3": [4.74, 6.68, 8.96], "O5": [5.8, 10.01, 2.16], "O8": [3.26, 4.73, 2.4], "O11": [1.64, 2.35, 8.09], "O12": [3.0, 7.21, 7.1], "O20": [10.52, 7.16, 7.71], "O24": [3.7, 6.37, 4.55], "O26": [4.12, 1.26, 3.27], "O35": [2.19, 4.53, 11.17], "O41": [4.37, 3.43, 4.58], "O42": [8.22, 3.46, 1.78], "O43": [4.48, 4.94, 6.86], "O47": [2.23, 3.25, 5.65], "O48": [3.84, 4.06, 9.31], "O60": [1.57, 4.77, 8.56], "O61": [6.28, 5.47, 3.25], "O62": [4.57, 5.95, 11.31], "O68": [1.32, 5.57, 6.06], "Ti73": [9.96, 2.88, 0.93], "Ti75": [6.9, 3.48, 3.0], "Ti81": [0.99, 3.88, 7.11], "Ti82": [3.35, 1.79, 4.88], "Ti85": [5.72, 10.81, 3.78], "Ti89": [4.73, 7.03, 7.2], "Ti91": [9.91, 2.39, 9.1], "Ti97": [3.46, 4.73, 5.35], "Ti103": [2.2, 3.29, 9.68], "Ti106": [7.11, 3.61, 0.08], "Ca109": [3.65, 2.61, 1.5]}}, {"charge": "0", "unpaired_electrons": 2, "carriers": "some trapped elsewhere in the film", "lowest_of_the_charges_tried_at_fermi_levels": "above 3.60 eV", "formation_energy_in_r2scan_ev": -4.15, "bonds_of_the_added_Ca": "O at 2.26, O at 2.27, O at 2.31, O at 2.33, O at 2.78, O at 2.82 Å", "atoms_with_most_spin": [{"atom": "Ti90", "spin": 0.85, "from_the_added_atom_angstrom": 4.8, "bonds": "O at 1.97, O at 1.98, O at 2.08, O at 2.08, O at 2.11, O at 2.15 Å"}, {"atom": "Ti74", "spin": 0.81, "from_the_added_atom_angstrom": 4.2, "bonds": "O at 1.93, O at 2.01, O at 2.04, O at 2.06, O at 2.06, O at 2.30 Å"}], "other_minima": [{"uncorrected_energy_over_this_in_hse06_ev": 0.57, "unpaired_electrons": 2}, {"uncorrected_energy_over_this_in_hse06_ev": 0.7, "unpaired_electrons": 2}, {"uncorrected_energy_over_this_in_hse06_ev": 1.2, "unpaired_electrons": 0}], "unpaired_electrons_tried_in_either_method": [0, 2], "starts": {"HSE06": 4, "r²SCAN": 33}, "largest_force_ev_per_angstrom": 0.04, "relaxed_positions_of_atoms_that_moved_over_0.15_angstrom": {"O3": [4.75, 6.7, 8.99], "O5": [5.76, 10.02, 2.15], "O8": [3.23, 4.74, 2.35], "O11": [1.51, 2.32, 8.19], "O12": [3.04, 7.14, 7.12], "O20": [10.5, 7.14, 7.65], "O24": [3.72, 6.33, 4.53], "O26": [4.05, 1.22, 3.32], "O31": [1.66, 1.54, 3.89], "O35": [2.18, 4.54, 11.15], "O39": [1.24, 9.03, 7.64], "O41": [4.29, 3.46, 4.53], "O42": [8.21, 3.46, 1.76], "O43": [4.58, 4.95, 6.87], "O47": [2.36, 3.26, 5.94], "O48": [3.83, 4.05, 9.29], "O49": [6.76, 1.71, 3.39], "O60": [1.59, 4.78, 8.57], "O61": [6.28, 5.47, 3.25], "O62": [4.57, 5.94, 11.3], "O66": [8.45, 1.28, 9.11], "O68": [1.35, 5.56, 6.04], "O69": [10.36, 0.93, 7.71], "Ti73": [9.94, 2.88, 0.9], "Ti75": [6.89, 3.48, 3.0], "Ti81": [0.99, 3.9, 7.14], "Ti82": [3.32, 1.83, 4.95], "Ti85": [5.68, 10.81, 3.79], "Ti87": [0.43, 2.85, 3.79], "Ti89": [4.78, 7.03, 7.23], "Ti91": [9.98, 2.34, 9.06], "Ti97": [3.47, 4.76, 5.43], "Ti106": [7.13, 3.6, 0.07], "Ca109": [3.64, 2.6, 1.57]}}]}